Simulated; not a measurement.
{"formula": "OsS2", "space_group": "Pa-3", "property": "an insulator's quasiparticle gap, as photoemission measures it", "method": {"name": "a repeat of G₀W₀, starting from the crystal as relaxed in r²SCAN", "program": "VASP 6.6.1", "settings": {"start": "r²SCAN"}, "as_run": ["G₀W₀ was repeated only on a coarser k-mesh and with the smaller bases, with no estimate of the repeat's own error. The corrections for finer meshes and for the largest basis are our DFT code's in both results, and are unchecked."], "by_quantity": ["band gap, least direct gap: G₀W₀ from r²SCAN"], "the_first_calculation_in_general": "One step of many-body perturbation theory corrects a starting functional's band edges for screened exchange and correlation. Excitons, phonons and spin–orbit coupling, which usually lower absorption edges, are left out. Started from r²SCAN it averaged 0.1 eV above 24 simple solids' measured gaps, and started from HSE06 0.3, scattering by 0.2. From r²SCAN, shallow filled d levels left gaps too narrow, by 1.4 eV in CuCl and 0.5 in ZnO, probably partly because our basis is incomplete. Our DFT code calculates the quasiparticle levels. Our own scripts extrapolate them in plane waves and k-points, interpolate the corrections onto the crystal's denser bands, and for heavy atoms may estimate spin–orbit coupling from its effect in r²SCAN."}, "caution": "Some of these results are doubtful; see the notes after them.", "values": {"band_gap_by_G₀W₀_from_r²SCAN_in_eV": 0.29, "least_direct_gap_by_G₀W₀_from_r²SCAN_in_eV": 0.56, "excess_of_the_least_direct_gap_over_the_band_gap_by_G₀W₀_from_r²SCAN_in_eV": 0.27}, "structure": {"cell": {"a": 5.638}, "sites": [["Os", "4a", 0, 0, 0], ["S", "8c", 0.385, 0.385, 0.385]], "relaxed_in": "r²SCAN", "starting_structure": "a measured one from the Crystallography Open Database"}, "notes_on_the_results": {"notes": ["VASP repeated G₀W₀ from r²SCAN on the ground state's structure, with its own PAW files, on 4 k-points. A band edge lies off that mesh, so the two codes are taken to differ there as they do on it. VASP also repeated the runs that extrapolate the basis, up to a cutoff of 165 eV in the screening, on a coarse mesh. The corrections for finer meshes and higher cutoffs are our DFT code's.", "Band gap by G₀W₀: 0.29 eV with VASP's runs in place of those of our DFT code, against 0.47 from our DFT code alone. The least direct gap is 0.56 eV, against 0.80.", "VASP's runs broaden the response by 0.1 eV, on 512 frequencies, where our other G₀W₀ calculations in VASP usually have 0.4 eV and 128.", "G₀W₀ was repeated only on a coarser k-mesh and with the smaller bases, with no estimate of the repeat's own error. The corrections for finer meshes and for the largest basis are our DFT code's in both results, and are unchecked."]}, "run_times": {"this_calculation": ["VASP, G₀W₀@r²SCAN quasiparticle energies with their ground state, 3 runs (12 atoms, 4 k-points): from 2.5 min (464 bands, 100 eV screening cutoff) to 6.7 min (912 bands, 165 eV screening cutoff) on 16 vCPUs (AMD EPYC), summing to 12 min."]}}